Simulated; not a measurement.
{"formula": "RaCuP2O7", "space_group": "P-1", "property": "relaxed structure and formation energy", "method": {"name": "r²SCAN+U (U = 3 eV on Cu)", "program": "dft", "known_error": "On oxides, oxysalts and halides of mono- and divalent Cu in our tests, each left out of the fit of its elements' energies, it missed measured formation enthalpies by 0.02 eV per atom on average."}, "notes": ["A learned potential took the relaxation's first steps, and DFT finished it. No distortion of lower symmetry was looked for, except any that an order of spins or orbitals brings, so the crystal may be unstable against one.", "The values with spin–orbit coupling rest on a further run, with no atom moved and the spins started along c. All the others leave it out.", "The hull is built from a list of measured and predicted phases of these elements, in the same method. Most of those were relaxed by a learned potential and then loosely by DFT, which in a few left the potential's cell as it was.", "The energies of the metals with a U, and of O₂, F₂ and Cl₂, each have a shift that is fitted to measured formation enthalpies.", "A label such as P1 counts that element's sites, in the structure's order.", "The formation energy is relative to bcc Ra, Cu's fitted energy, black P (measured enthalpies usually start from red P or else from white P, which lies higher) and O₂'s fitted energy.", "Our list of phases has no other structure of this formula, so none was compared.", "Nearly all the compounds of Ra from which the hull is built are copies of like elements' compounds, so a missing competing phase is likelier than usual.", "Radium has no stable isotope, so this crystal is radioactive.", "Its gap is called direct or indirect in the zone of the magnetic cell, which is twice as large as the crystal's primitive cell and folds its bands.", "In our tests on ten oxides and oxychlorides of divalent Cu, the gap in r²SCAN with a U missed measured ones by 0.4 eV on average, and was from 1.0 too narrow to 0.4 too wide.", "r²SCAN+U can choose the wrong magnetic order, or give one to a crystal that really has none."], "caution": "Some of these results are doubtful; see the notes after them.", "values": {"formation_energy_eV_per_atom": -2.519, "energy_above_hull_meV_per_atom": 0, "band_gap_eV": 2.56, "gap_is_direct": false, "least_direct_gap_eV": 2.6, "density_g_per_cm3": 5.17, "volume_Å3_per_atom": 13.55, "magnetic_order": "antiferromagnetic", "kind_of_order_is_decided_in_this_method": true, "net_moment_μB_per_formula_unit": 0.0, "formation_energy_with_spin_orbit_eV_per_atom": -2.518, "band_gap_with_spin_orbit_eV": 2.56, "dimensions_of_bonding": 3, "is_polar": false, "nearest_neighbours_Å": {"P–O": 1.49, "Cu–O": 1.94, "Ra–O": 2.83}, "neighbours": {"Ra": "10 O at 2.83 to 3.20 Å [2 more O at 3.62 to 3.68 Å]", "Cu": "5 O (4 at 1.94 to 2.01 and 1 at 2.31 Å) [CuO₅ square pyramid]", "P1 and P2": "4 O at 1.49 to 1.62 Å", "O1": "1 P at 1.54 Å, 1 Cu at 1.98 Å (P–O–Cu 124°) and 2 Ra at 2.91 and 3.07 Å", "O2": "1 P at 1.55 Å, 2 Cu at 2.01 and 2.31 Å and 1 Ra at 2.98 Å", "O3": "1 P at 1.49 Å and 2 Ra at 2.83 and 3.20 Å", "O4": "2 P at 1.61 and 1.62 Å (121° apart)", "O5": "1 P at 1.51 Å and 3 Ra (1 at 2.86, 1 at 2.87 and 1 at 2.92 Å)", "O6 and O7": "1 P at 1.53 Å, 1 Cu at 1.94 to 1.97 Å (P–O–Cu 127 to 129°) and 1 Ra at 2.83 to 3.06 Å"}, "shortest_distances_of_other_pairs_Å": {"Cu–Cu": 3.32, "Ra–P": 3.53, "Ra–Cu": 3.92}, "lowest_mixture_of_other_formulas": [{"formula": "Cu2P2O7", "space_group": "C2/c", "share_of_atoms": 0.5, "formation_energy_eV_per_atom": -1.918, "structure_is_from": "the Materials Project"}, {"formula": "Ra2P2O7", "space_group": "Pnma", "share_of_atoms": 0.5, "formation_energy_eV_per_atom": -3.057, "structure_is_by_analogy": true}], "energy_above_that_mixture_meV_per_atom": -31}, "structure": {"cell": {"a": 5.247, "b": 7.544, "c": 7.763, "alpha": 102.78, "beta": 90.96, "gamma": 95.61}, "sites": [["Ra", "2i", 0.1998, 0.2757, 0.4267], ["Cu", "2i", 0.1821, 0.139, 0.9027], ["P", "2i", 0.2902, 0.696, 0.9033], ["P", "2i", 0.3051, 0.7648, 0.2751], ["O", "2i", 0.081, 0.8838, 0.2888], ["O", "2i", 0.0926, 0.8376, 0.919], ["O", "2i", 0.2265, 0.5381, 0.7505], ["O", "2i", 0.2709, 0.624, 0.0851], ["O", "2i", 0.2929, 0.6545, 0.4152], ["O", "2i", 0.4363, 0.1205, 0.718], ["O", "2i", 0.4364, 0.2122, 0.0963]], "relaxed_in": "r²SCAN+U (U = 3 eV on Cu)", "before_relaxation": {"source": "a guess, made by putting other elements into another crystal's structure, with its cell estimated from like compounds, by learned potentials and a fit to DFT's volumes", "space_group": "P-1", "cell": {"a": 5.309, "b": 7.557, "c": 7.681, "alpha": 103.56, "beta": 91.47, "gamma": 95.77}, "sites": [["Ra", "2i", 0.1943, 0.2746, 0.424], ["Cu", "2i", 0.1801, 0.1454, 0.9], ["P", "2i", 0.2879, 0.6921, 0.9022], ["P", "2i", 0.3131, 0.7654, 0.282], ["O", "2i", 0.0924, 0.8854, 0.2981], ["O", "2i", 0.0955, 0.835, 0.9181], ["O", "2i", 0.2148, 0.5282, 0.7502], ["O", "2i", 0.2755, 0.6239, 0.0878], ["O", "2i", 0.3015, 0.6522, 0.421], ["O", "2i", 0.4308, 0.1189, 0.7079], ["O", "2i", 0.4403, 0.2196, 0.1015]]}}, "notes_on_the_results": {"notes": ["Through its 10 O, Ra shares a face with 1 Ra, edges with 2 Ra, 3 Cu and 3 P, and corners with 2 Ra and 4 P. Through its 5 O, Cu shares edges with 3 Ra and 1 Cu, and corners with 5 P. Through its 4 O, P1 shares an edge with 1 Ra, and corners with 2 Ra, 3 Cu and 1 P (P–O–P 121°). Through its 4 O, P2 shares edges with 2 Ra, and corners with 2 Ra, 2 Cu and 1 P (P–O–P 121°).", "The relaxed crystal is itself among the listed phases, one built by analogy with a form of BaCuP₂O₇.", "Occupations of the d shells' natural orbitals, out of 1 for each spin, with U = 3 eV on Cu: Cu, majority 1.00 × 3, 0.99 × 2 and minority 1.00 × 3, 0.99, 0.28.", "The electrons with a U may settle in several states, and this is the lowest that a search found in this cell."]}, "run_times": {"relaxation_and_ground_state": ["The learned potential PET-MAD, first guess at the structure, which DFT may not use (22 atoms): 20 s on 4 vCPUs (AMD EPYC).", "r²SCAN+U single point, 27 runs (spin-polarised): from 12 s (22 atoms, 24 k-points, light settings) to 2.3 min (22 atoms, 140 k-points) on 16 vCPUs, summing to 18 min.", "r²SCAN+U single point (22 atoms, 24 k-points, light settings): 18 s on 4 vCPUs (AMD EPYC).", "r²SCAN+U search for the lowest filling of the orbitals (22 atoms, 12 k-points, spin-polarised, light settings): 4.4 min on 4 vCPUs (Intel Xeon).", "r²SCAN+U search for the lowest filling of the orbitals (44 atoms, 8 k-points, spin-polarised, light settings): 39 s on 16 vCPUs (Intel Xeon).", "r²SCAN+U relaxation (22 atoms, 36 k-points, spin-polarised, 10 steps): 4.7 min on 16 vCPUs (Intel Xeon).", "r²SCAN+U single point with band energies, 4 runs (44 atoms, spin-polarised): from 81 s (12 k-points, bands at 13 k-points) to 6.8 min (72 k-points, bands at 45 k-points) on 16 vCPUs (Intel Xeon), summing to 19 min.", "r²SCAN+U+SOC single point with band energies (44 atoms, 12 k-points, bands at 13 k-points): 17 min on 16 vCPUs (Intel Xeon).", "Together these used 16 vCPU-hours."]}}